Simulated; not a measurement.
{"formula": "MgCdTe2", "space_group": "Pmc2_1", "property": "point defect", "of": {"defect": "Co on Mg's site"}, "method": {"name": "HSE06 supercell at one k-point, with the atoms held where r²SCAN+rVV10 left them after a search in PBEsol, and corrected for its size", "program": "VASP 6.6.1, with our DFT code for the band gap and the permittivities, and pydefect 0.10.1 for the correction", "known_error": "Twelve levels of V to Ni in five semiconductors, none an oxide or halide, lay 0.2 eV too near the valence band on average and up to 0.75."}, "notes": ["Charges from +3 to −3 were calculated, in a supercell of 48 atoms whose images lie 10.9 Å apart. There, at one mean-value k-point, away from Γ, VASP relaxed 35 defect structures with PBEsol, and then, with r²SCAN+rVV10, the best at each charge that the defect held. A relaxation stops, often at its first step in the second functional, once it is predicted to gain under 4 meV more in the first or 8 meV in the second, and that gain is counted. One that runs out of steps may have up to 50 meV left. The size correction (after Kumagai and Oba) uses a static permittivity of 8.3 to 8.8 by axis.", "Where Co has a partly filled d or f shell, its levels are less sure, since its structures and spins are r²SCAN's, and a hybrid too can misplace such a shell.", "Only the nearest neighbours are listed, so longer bonds may be left out.", "The remaining notes are on the crystal's structure and ground state.", "The gap in r²SCAN+rVV10 is typically 20 to 30% too narrow, by our tests.", "With spin–orbit coupling a gap in r²SCAN+rVV10 is usually too narrow, so it needn't be nearer the real one than the gap without."], "caution": "Some of these results are doubtful; see the notes after them.", "values": {"host_band_gap_eV": 2.42, "stable_charges": [0, -1], "transition_levels": [{"charges": "0/-1", "above_valence_band_eV": 2.06, "below_conduction_band_eV": 0.36}]}, "structure": {"cell": {"a": 4.588, "b": 7.908, "c": 7.498}, "sites": [["Mg", "2a", 0, 0.1665, 0], ["Cd", "2b", 0.5, 0.3332, 0.4986], ["Te", "2a", 0, 0.1639, 0.6283], ["Te", "2b", 0.5, 0.3293, 0.1211]], "relaxed_in": "r²SCAN+rVV10", "starting_structure": "a calculated one from the Alexandria database"}, "ground_state": {"method": "r²SCAN+rVV10", "program": "our DFT code", "energy_above_hull_meV_per_atom": 4, "magnetic_order": "none"}, "notes_on_the_results": {"notes": ["VASP then ran HSE06 on three of the defect's structures and on the perfect cell, with the atoms held. Those are the states that were stable in r²SCAN or might become so, and the hybrid hasn't tested any other charge. The valence-band top is the perfect cell's highest level, moved by r²SCAN's step from its k-point to the true top, and the gap of 2.4 eV is HSE06's by our DFT code. These values leave out spin–orbit coupling, which narrows the ground state's gap by 0.25 eV.", "As the Fermi level rises through the gap, the defect's charge goes from 0 to −1. (0/−1) lies 2.06 eV above the valence-band top and 0.36 eV below the conduction-band bottom. No positive state was found to be stable in the gap (though the crossing (+1/0) lies only 0.45 eV inside the valence band).", "Counting from the valence-band top, the study from r²SCAN+rVV10's energies, in the same gap, has (0/−1) at 1.88 eV.", "At a charge of 0, with three unpaired electrons and 94% of the atoms' spin on one Co, it has 4 Te at 2.61 Å, where Mg had 4 Te at 2.78 Å. At a charge of −1, with two unpaired electrons and 98% of the atoms' spin on one Co, it has 4 Te at 2.59 to 2.62 Å, where Mg had 4 Te at 2.78 Å.", "HSE06 often makes so wide a gap too narrow, by a few tenths of an eV or, in the widest, by over 2 eV, so levels may lie further from one edge or both than is given, and one just inside the true gap may be missed.", "Another form of this crystal is 1 meV per atom lower, so this one may be unstable to a distortion that this supercell can't hold."]}, "run_times": {"this_property": ["Our DFT code, r²SCAN single point, 2 runs (8 atoms): 8 s (45 k-points) and 16 s (144 k-points) on 4 vCPUs (AMD EPYC).", "Our DFT code, r²SCAN single point with band energies, 3 runs (8 atoms): from 9 s (45 k-points, bands at 4 k-points) to 16 s (45 k-points, bands at 48 k-points) on 4 vCPUs (AMD EPYC), summing to 37 s.", "Our DFT code, HSE06 single point with band energies (8 atoms, 45 k-points, bands at 2 k-points): 67 s on 16 vCPUs (AMD EPYC).", "Our DFT code, r²SCAN DFPT Γ-point phonons, permittivity and Born charges with their ground state (8 atoms, 54 k-points, 128-point k-mesh for the density and further k-points of its own for the field's response): 78 s on 16 vCPUs (AMD EPYC).", "pydefect, finite-size charge corrections, 44 runs: 2 to 3 s each on 4 vCPUs, summing to 96 s.", "Its runs, timed or not, include those on the perfect crystal, and the semilocal search for the defect's structures."]}}